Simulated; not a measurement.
{"material": "amorphous Sr₀.₈Hf₀.₂O₁.₂ on 4H-SiC", "family": "amorphous insulators on GaN and silicon carbide", "design": {"channel": "4H-SiC", "host": "Sr", "guest": "Hf", "share": 0.2, "nitrogen": 0}, "what": "one periodic stack of amorphous Sr₀.₈Hf₀.₂O₁.₂ and 4H-SiC(0001), with two interfaces", "formula": "Hf8Sr32C120H24O60Si120", "method": "Quenched from the melt with the learned potential PET-MAD, and partly relaxed in r²SCAN with the channel's inner planes held. The barriers use this stack's line-up, HSE06 edges for the channel, and dielectric-dependent PBE0 edges for the vibrating glass. The channel is two mirrored halves, whose backs are capped with hydrogen and face each other across a gap.", "check_against_measurements": {"summary": "Barriers for holes were compared with 18 photoemission values from three groups, mostly of simple oxides on GaN. A change of insulator within one group's values was 0.63 eV off, against 1.03 eV for predicting no change, but among the metal oxides alone it was hardly better than predicting no change. Barriers for electrons failed the same check (1.6 eV off, no better than no change), and oxynitrides, the interface's own dipole and the other properties are unchecked.", "properties": {"barrier for holes": {"bar": "missed, with an error in a change of 0.63 eV, where 0.5 was allowed and predicting no change gives 1.03", "least_change_taken_as_resolved": "0.65 eV"}}, "failed": {"barrier for electrons": "an error in a change of 1.63 eV, against a bar of 0.50 and 1.60 for predicting no change"}}, "known_limit": "Against 12 measured cases on GaN and SiC, ten of this method's conduction edges were within about 0.8 eV, as often high as low. MgO's was about 3 eV too low, and that of an oxide of Al and Ti 1.5 eV too high. So a change in the barrier for electrons between insulators was no better than predicting none.", "caveats": ["By our own rule, a cell is partly crystallised if its cations' strongest Bragg peak is over half a perfect crystal's. Glassy ones have 0.15 to 0.4 of it, and some lie between.", "The hybrid's gaps of these glasses can miss those of real films by about 2 eV either way. Silica's is 9.9 eV against a measured 8.9 (Afanas'ev and Stesmans, 2000), and MgO's barriers on GaN are 2.3 eV for holes and 0.1 for electrons, against a measured 1.2 and 2.8 (Supardan and colleagues, 2019)."], "quench_ps": 13.8, "partly_crystallised": false, "strongest_bragg_peak_of_the_cations": 0.355, "barriers_ev": {"electrons": 0.124, "holes": 1.557}, "r2scan_gap_at_one_k_point_ev": 0.988, "largest_force_left_ev_angstrom": 0.236, "structure_from_learned_potential": {"lattice_angstrom": [[9.228, 5.328, 0.0], [-9.228, 5.328, 0.0], [0.0, 0.0, 48.369]], "sites_fractional": [["Si", 0.0026, 0.4956, 0.5697], ["Si", 0.1668, 0.8344, 0.5695], ["Si", 0.0032, 0.0043, 0.568], ["Si", 0.1747, 0.3371, 0.5676], ["Si", 0.3336, 0.6712, 0.5578], ["Si", 0.3343, 0.169, 0.568], ["Si", 0.5042, 0.503, 0.555], ["Si", 0.6531, 0.8231, 0.5676], ["Si", 0.4986, 0.0049, 0.5679], ["Si", 0.6718, 0.3426, 0.5688], ["Si", 0.8336, 0.6724, 0.5678], ["Si", 0.8327, 0.1642, 0.5706], ["C", 0.1641, 0.6657, 0.5542], ["C", 0.3318, 0.0012, 0.5543], ["C", 0.1698, 0.1704, 0.5537], ["C", 0.336, 0.5045, 0.5519], ["C", 0.4993, 0.8383, 0.5524], ["C", 0.5015, 0.3344, 0.5531], ["C", 0.6691, 0.67, 0.5518], ["C", 0.8272, 0.9946, 0.5558], ["C", 0.6689, 0.1714, 0.5555], ["C", 0.8388, 0.5051, 0.555], ["C", 0.0022, 0.836, 0.5545], ["C", 0.0022, 0.3306, 0.5553], ["Si", 0.1649, 0.6667, 0.5143], ["Si", 0.3322, 0.0002, 0.5154], ["Si", 0.1662, 0.1663, 0.515], ["Si", 0.3323, 0.4997, 0.5124], ["Si", 0.501, 0.8358, 0.5135], ["Si", 0.5005, 0.3318, 0.5137], ["Si", 0.6691, 0.6688, 0.5131], ["Si", 0.8323, 0.9995, 0.5159], ["Si", 0.6679, 0.1682, 0.5159], ["Si", 0.8349, 0.5005, 0.5157], ["Si", 0.0011, 0.8342, 0.5155], ["Si", 0.9989, 0.3314, 0.5158], ["C", 0.1667, 0.5, 0.5016], ["C", 0.3333, 0.8333, 0.5016], ["C", 0.1667, 1.0, 0.5016], ["C", 0.3333, 0.3333, 0.5016], ["C", 0.5, 0.6667, 0.5016], ["C", 0.5, 0.1667, 0.5016], ["C", 0.6667, 0.5, 0.5016], ["C", 0.8333, 0.8333, 0.5016], ["C", 0.6667, 1.0, 0.5016], ["C", 0.8333, 0.3333, 0.5016], ["C", 0.0, 0.6667, 0.5016], ["C", 0.0, 0.1667, 0.5016], ["Si", 0.1667, 0.5, 0.4625], ["Si", 0.3333, 0.8333, 0.4625], ["Si", 0.1667, 1.0, 0.4625], ["Si", 0.3333, 0.3333, 0.4625], ["Si", 0.5, 0.6667, 0.4625], ["Si", 0.5, 0.1667, 0.4625], ["Si", 0.6667, 0.5, 0.4625], ["Si", 0.8333, 0.8333, 0.4625], ["Si", 0.6667, 1.0, 0.4625], ["Si", 0.8333, 0.3333, 0.4625], ["Si", 0.0, 0.6667, 0.4625], ["Si", 0.0, 0.1667, 0.4625], ["C", 0.1667, 0.6667, 0.4494], ["C", 0.3333, 0.0, 0.4494], ["C", 0.1667, 0.1667, 0.4494], ["C", 0.3333, 0.5, 0.4494], ["C", 0.5, 0.8333, 0.4494], ["C", 0.5, 0.3333, 0.4494], ["C", 0.6667, 0.6667, 0.4494], ["C", 0.8333, 0.0, 0.4494], ["C", 0.6667, 0.1667, 0.4494], ["C", 0.8333, 0.5, 0.4494], ["C", 0.0, 0.8333, 0.4494], ["C", 0.0, 0.3333, 0.4494], ["Si", 0.1667, 0.6667, 0.4104], ["Si", 0.3333, 0.0, 0.4104], ["Si", 0.1667, 0.1667, 0.4104], ["Si", 0.3333, 0.5, 0.4104], ["Si", 0.5, 0.8333, 0.4104], ["Si", 0.5, 0.3333, 0.4104], ["Si", 0.6667, 0.6667, 0.4104], ["Si", 0.8333, 0.0, 0.4104], ["Si", 0.6667, 0.1667, 0.4104], ["Si", 0.8333, 0.5, 0.4104], ["Si", 0.0, 0.8333, 0.4104], ["Si", 0.0, 0.3333, 0.4104], ["C", 1.0, 0.5, 0.3975], ["C", 0.1667, 0.8333, 0.3975], ["C", 0.0, 0.0, 0.3975], ["C", 0.1667, 0.3333, 0.3975], ["C", 0.3333, 0.6667, 0.3975], ["C", 0.3333, 0.1667, 0.3975], ["C", 0.5, 0.5, 0.3975], ["C", 0.6667, 0.8333, 0.3975], ["C", 0.5, 1.0, 0.3975], ["C", 0.6667, 0.3333, 0.3975], ["C", 0.8333, 0.6667, 0.3975], ["C", 0.8333, 0.1667, 0.3975], ["Si", 1.0, 0.5, 0.3583], ["Si", 0.1667, 0.8333, 0.3583], ["Si", 0.0, 0.0, 0.3583], ["Si", 0.1667, 0.3333, 0.3583], ["Si", 0.3333, 0.6667, 0.3583], ["Si", 0.3333, 0.1667, 0.3583], ["Si", 0.5, 0.5, 0.3583], ["Si", 0.6667, 0.8333, 0.3583], ["Si", 0.5, 1.0, 0.3583], ["Si", 0.6667, 0.3333, 0.3583], ["Si", 0.8333, 0.6667, 0.3583], ["Si", 0.8333, 0.1667, 0.3583], ["C", 0.1667, 0.6667, 0.3453], ["C", 0.3333, 0.0, 0.3453], ["C", 0.1667, 0.1667, 0.3453], ["C", 0.3333, 0.5, 0.3453], ["C", 0.5, 0.8333, 0.3453], ["C", 0.5, 0.3333, 0.3453], ["C", 0.6667, 0.6667, 0.3453], ["C", 0.8333, 0.0, 0.3453], ["C", 0.6667, 0.1667, 0.3453], ["C", 0.8333, 0.5, 0.3453], ["C", 0.0, 0.8333, 0.3453], ["C", 0.0, 0.3333, 0.3453], ["H", 0.1667, 0.6667, 0.3232], ["H", 0.3333, 0.0, 0.3232], ["H", 0.1667, 0.1667, 0.3232], ["H", 0.3333, 0.5, 0.3232], ["H", 0.5, 0.8333, 0.3232], ["H", 0.5, 0.3333, 0.3232], ["H", 0.6667, 0.6667, 0.3232], ["H", 0.8333, 0.0, 0.3232], ["H", 0.6667, 0.1667, 0.3232], ["H", 0.8333, 0.5, 0.3232], ["H", 0.0, 0.8333, 0.3232], ["H", 0.0, 0.3333, 0.3232], ["Si", 0.0084, 0.5051, 0.997], ["Si", 0.1613, 0.8378, 0.0003], ["Si", 0.9961, 0.9992, 0.0007], ["Si", 0.1753, 0.3358, 0.9984], ["Si", 0.3463, 0.6662, 0.999], ["Si", 0.3318, 0.1657, 0.0105], ["Si", 0.5019, 0.4998, 0.9983], ["Si", 0.6693, 0.8484, 0.9987], ["Si", 0.4921, 0.9948, 0.9994], ["Si", 0.6658, 0.3275, 0.9977], ["Si", 0.8327, 0.6711, 0.9976], ["Si", 0.8392, 0.1731, 0.9984], ["C", 0.1733, 0.6722, 0.0111], ["C", 0.3305, 0.9982, 0.0145], ["C", 0.1646, 0.1658, 0.0138], ["C", 0.3374, 0.4982, 0.0131], ["C", 0.5008, 0.8363, 0.0136], ["C", 0.5023, 0.3332, 0.0128], ["C", 0.6666, 0.6717, 0.011], ["C", 0.8362, 0.007, 0.0134], ["C", 0.6653, 0.1637, 0.0117], ["C", 0.8336, 0.5004, 0.0101], ["C", 0.9954, 0.8326, 0.0136], ["C", 0.0069, 0.3385, 0.0117], ["Si", 0.1677, 0.667, 0.051], ["Si", 0.333, 0.9983, 0.0534], ["Si", 0.1649, 0.1667, 0.0532], ["Si", 0.334, 0.5003, 0.0517], ["Si", 0.5005, 0.8338, 0.0519], ["Si", 0.5019, 0.3347, 0.0527], ["Si", 0.6666, 0.6682, 0.0509], ["Si", 0.8331, 0.001, 0.0519], ["Si", 0.6671, 0.166, 0.0512], ["Si", 0.8337, 0.5, 0.0506], ["Si", 0.998, 0.8321, 0.0522], ["Si", 0.0015, 0.3349, 0.0511], ["C", 0.1667, 0.5, 0.065], ["C", 0.3333, 0.8333, 0.065], ["C", 0.1667, 1.0, 0.065], ["C", 0.3333, 0.3333, 0.065], ["C", 0.5, 0.6667, 0.065], ["C", 0.5, 0.1667, 0.065], ["C", 0.6667, 0.5, 0.065], ["C", 0.8333, 0.8333, 0.065], ["C", 0.6667, 1.0, 0.065], ["C", 0.8333, 0.3333, 0.065], ["C", 0.0, 0.6667, 0.065], ["C", 0.0, 0.1667, 0.065], ["Si", 0.1667, 0.5, 0.1041], ["Si", 0.3333, 0.8333, 0.1041], ["Si", 0.1667, 1.0, 0.1041], ["Si", 0.3333, 0.3333, 0.1041], ["Si", 0.5, 0.6667, 0.1041], ["Si", 0.5, 0.1667, 0.1041], ["Si", 0.6667, 0.5, 0.1041], ["Si", 0.8333, 0.8333, 0.1041], ["Si", 0.6667, 1.0, 0.1041], ["Si", 0.8333, 0.3333, 0.1041], ["Si", 0.0, 0.6667, 0.1041], ["Si", 0.0, 0.1667, 0.1041], ["C", 0.1667, 0.6667, 0.1172], ["C", 0.3333, 0.0, 0.1172], ["C", 0.1667, 0.1667, 0.1172], ["C", 0.3333, 0.5, 0.1172], ["C", 0.5, 0.8333, 0.1172], ["C", 0.5, 0.3333, 0.1172], ["C", 0.6667, 0.6667, 0.1172], ["C", 0.8333, 0.0, 0.1172], ["C", 0.6667, 0.1667, 0.1172], ["C", 0.8333, 0.5, 0.1172], ["C", 0.0, 0.8333, 0.1172], ["C", 0.0, 0.3333, 0.1172], ["Si", 0.1667, 0.6667, 0.1562], ["Si", 0.3333, 0.0, 0.1562], ["Si", 0.1667, 0.1667, 0.1562], ["Si", 0.3333, 0.5, 0.1562], ["Si", 0.5, 0.8333, 0.1562], ["Si", 0.5, 0.3333, 0.1562], ["Si", 0.6667, 0.6667, 0.1562], ["Si", 0.8333, 0.0, 0.1562], ["Si", 0.6667, 0.1667, 0.1562], ["Si", 0.8333, 0.5, 0.1562], ["Si", 0.0, 0.8333, 0.1562], ["Si", 0.0, 0.3333, 0.1562], ["C", 1.0, 0.5, 0.1691], ["C", 0.1667, 0.8333, 0.1691], ["C", 0.0, 0.0, 0.1691], ["C", 0.1667, 0.3333, 0.1691], ["C", 0.3333, 0.6667, 0.1691], ["C", 0.3333, 0.1667, 0.1691], ["C", 0.5, 0.5, 0.1691], ["C", 0.6667, 0.8333, 0.1691], ["C", 0.5, 1.0, 0.1691], ["C", 0.6667, 0.3333, 0.1691], ["C", 0.8333, 0.6667, 0.1691], ["C", 0.8333, 0.1667, 0.1691], ["Si", 1.0, 0.5, 0.2082], ["Si", 0.1667, 0.8333, 0.2082], ["Si", 0.0, 0.0, 0.2082], ["Si", 0.1667, 0.3333, 0.2082], ["Si", 0.3333, 0.6667, 0.2082], ["Si", 0.3333, 0.1667, 0.2082], ["Si", 0.5, 0.5, 0.2082], ["Si", 0.6667, 0.8333, 0.2082], ["Si", 0.5, 1.0, 0.2082], ["Si", 0.6667, 0.3333, 0.2082], ["Si", 0.8333, 0.6667, 0.2082], ["Si", 0.8333, 0.1667, 0.2082], ["C", 0.1667, 0.6667, 0.2213], ["C", 0.3333, 0.0, 0.2213], ["C", 0.1667, 0.1667, 0.2213], ["C", 0.3333, 0.5, 0.2213], ["C", 0.5, 0.8333, 0.2213], ["C", 0.5, 0.3333, 0.2213], ["C", 0.6667, 0.6667, 0.2213], ["C", 0.8333, 0.0, 0.2213], ["C", 0.6667, 0.1667, 0.2213], ["C", 0.8333, 0.5, 0.2213], ["C", 0.0, 0.8333, 0.2213], ["C", 0.0, 0.3333, 0.2213], ["H", 0.1667, 0.6667, 0.2434], ["H", 0.3333, 0.0, 0.2434], ["H", 0.1667, 0.1667, 0.2434], ["H", 0.3333, 0.5, 0.2434], ["H", 0.5, 0.8333, 0.2434], ["H", 0.5, 0.3333, 0.2434], ["H", 0.6667, 0.6667, 0.2434], ["H", 0.8333, 0.0, 0.2434], ["H", 0.6667, 0.1667, 0.2434], ["H", 0.8333, 0.5, 0.2434], ["H", 0.0, 0.8333, 0.2434], ["H", 0.0, 0.3333, 0.2434], ["O", 0.8077, 0.6845, 0.6001], ["O", 0.0885, 0.3583, 0.857], ["O", 0.0187, 0.4943, 0.6026], ["Sr", 0.8284, 0.2029, 0.8519], ["Sr", 0.2394, 0.7337, 0.9433], ["O", 0.4061, 0.0892, 0.6681], ["O", 0.1305, 0.1701, 0.665], ["O", 0.0586, 0.7419, 0.9132], ["O", 0.3751, 0.6602, 0.9664], ["O", 0.6465, 0.2689, 0.837], ["O", 0.0362, 0.5911, 0.8208], ["O", 0.2936, 0.6491, 0.8496], ["O", 0.5097, 0.4784, 0.9653], ["Sr", 0.2224, 0.0844, 0.7554], ["Sr", 0.4324, 0.474, 0.7621], ["O", 0.1965, 0.319, 0.9658], ["O", 0.4263, 0.5297, 0.6596], ["O", 0.9296, 0.807, 0.661], ["Sr", 0.8082, 0.7871, 0.8648], ["Sr", 0.1246, 0.8632, 0.6944], ["O", 0.5959, 0.9453, 0.6567], ["Sr", 0.6315, 0.1793, 0.634], ["Sr", 0.8103, 0.903, 0.6286], ["O", 0.8339, 0.16, 0.6043], ["O", 0.2457, 0.6147, 0.7474], ["Sr", 0.8969, 0.0361, 0.7974], ["O", 0.323, 0.4942, 0.807], ["O", 0.6723, 0.1565, 0.7015], ["Sr", 0.604, 0.1658, 0.7503], ["Sr", 0.8186, 0.6701, 0.7477], ["Sr", 0.8033, 0.4363, 0.8007], ["Hf", 0.6619, 0.8849, 0.7438], ["Hf", 0.6007, 0.3294, 0.8742], ["Sr", 0.0358, 0.3677, 0.7525], ["O", 0.5097, 0.9171, 0.7675], ["O", 0.1103, 0.0086, 0.8001], ["O", 0.7427, 0.9464, 0.8373], ["O", 0.815, 0.0934, 0.7523], ["O", 0.8435, 0.854, 0.9128], ["O", 0.099, 0.8079, 0.7439], ["Sr", 0.2516, 0.016, 0.8824], ["Sr", 0.291, 0.5801, 0.6982], ["O", 0.6726, 0.8814, 0.9661], ["O", 0.493, 0.9902, 0.6006], ["Sr", 0.3756, 0.3062, 0.6899], ["O", 0.5061, 0.1825, 0.9052], ["O", 0.1933, 0.2681, 0.7323], ["Sr", 0.3947, 0.1349, 0.8154], ["Sr", 0.4788, 0.4442, 0.6182], ["Hf", 0.0044, 0.8694, 0.9367], ["Sr", 0.6607, 0.6967, 0.6854], ["O", 0.614, 0.5253, 0.8774], ["O", 0.52, 0.8181, 0.7117], ["O", 0.3862, 0.2408, 0.8584], ["Sr", 0.1935, 0.0225, 0.6338], ["O", 0.2846, 0.7799, 0.6749], ["Sr", 0.9253, 0.6142, 0.6321], ["O", 0.267, 0.8589, 0.7948], ["O", 0.3709, 0.9839, 0.7256], ["Sr", 0.3657, 0.4545, 0.8595], ["O", 0.8397, 0.6887, 0.9632], ["O", 0.0056, 0.3726, 0.694], ["O", 0.2263, 0.3747, 0.5994], ["O", 0.6471, 0.3077, 0.9641], ["O", 0.0569, 0.832, 0.8516], ["O", 0.4522, 0.9816, 0.9665], ["Sr", 0.6133, 0.689, 0.9388], ["O", 0.8252, 0.4225, 0.7395], ["O", 0.3541, 0.1903, 0.6007], ["O", 0.8176, 0.8666, 0.7215], ["Hf", 0.1453, 0.4795, 0.8235], ["O", 0.6406, 0.745, 0.7723], ["Sr", 0.6411, 0.0984, 0.9379], ["Hf", 0.2914, 0.815, 0.7546], ["O", 0.017, 0.0209, 0.601], ["O", 0.1583, 0.0644, 0.9209], ["Hf", 0.8182, 0.3626, 0.6994], ["Sr", 0.0537, 0.6097, 0.8719], ["Sr", 0.3889, 0.2325, 0.9468], ["O", 0.5993, 0.7735, 0.5992], ["O", 0.165, 0.8198, 0.6026], ["Sr", 0.9708, 0.121, 0.7036], ["O", 0.8482, 0.1878, 0.965], ["O", 0.9633, 0.3132, 0.8025], ["O", 0.0239, 0.5192, 0.9635], ["O", 0.8671, 0.6868, 0.797], ["Hf", 0.0649, 0.8034, 0.811], ["Sr", 0.3975, 0.7756, 0.6282], ["Sr", 0.056, 0.3067, 0.6344], ["O", 0.9952, 0.0023, 0.9674], ["Hf", 0.4772, 0.9631, 0.6877], ["O", 0.4653, 0.2588, 0.7742], ["Sr", 0.4933, 0.7846, 0.8116], ["Sr", 0.8349, 0.492, 0.935], ["O", 0.6644, 0.3637, 0.6015], ["Sr", 0.0211, 0.1849, 0.9351], ["O", 0.5591, 0.5158, 0.7187], ["O", 0.1521, 0.8607, 0.9672], ["O", 0.7721, 0.4265, 0.6652], ["O", 0.8096, 0.3838, 0.8874]]}, "structure_after_r2scan": {"lattice_angstrom": [[9.228, 5.328, 0.0], [-9.228, 5.328, 0.0], [0.0, 0.0, 48.369]], "sites_fractional": [["Si", 0.002, 0.4934, 0.5697], ["Si", 0.1646, 0.8315, 0.5692], ["Si", 0.9991, 0.0029, 0.5688], ["Si", 0.1734, 0.3359, 0.5674], ["Si", 0.3326, 0.669, 0.5573], ["Si", 0.3304, 0.1641, 0.5682], ["Si", 0.5028, 0.5017, 0.556], ["Si", 0.6499, 0.8201, 0.5673], ["Si", 0.4959, 0.0022, 0.5671], ["Si", 0.6703, 0.3396, 0.5694], ["Si", 0.8313, 0.6701, 0.5679], ["Si", 0.8287, 0.1614, 0.5704], ["C", 0.1632, 0.6637, 0.5541], ["C", 0.3294, 0.9986, 0.5541], ["C", 0.1669, 0.1677, 0.5541], ["C", 0.3345, 0.5022, 0.5515], ["C", 0.4977, 0.8366, 0.552], ["C", 0.4997, 0.3326, 0.5539], ["C", 0.6675, 0.6678, 0.5517], ["C", 0.8249, 0.9929, 0.5559], ["C", 0.6665, 0.1697, 0.5554], ["C", 0.8372, 0.503, 0.5555], ["C", 0.0, 0.8351, 0.555], ["C", 0.0001, 0.3284, 0.5553], ["Si", 0.165, 0.6665, 0.5141], ["Si", 0.3314, 0.9997, 0.5153], ["Si", 0.1654, 0.1655, 0.5153], ["Si", 0.3322, 0.4993, 0.5122], ["Si", 0.5006, 0.8355, 0.5133], ["Si", 0.5003, 0.3319, 0.514], ["Si", 0.6688, 0.6682, 0.5131], ["Si", 0.8317, 0.9988, 0.516], ["Si", 0.6676, 0.1681, 0.5159], ["Si", 0.8347, 0.5, 0.5159], ["Si", 0.0007, 0.8342, 0.5157], ["Si", 0.9985, 0.3307, 0.5158], ["C", 0.1667, 0.5, 0.5016], ["C", 0.3333, 0.8333, 0.5016], ["C", 0.1667, 1.0, 0.5016], ["C", 0.3333, 0.3333, 0.5016], ["C", 0.5, 0.6667, 0.5016], ["C", 0.5, 0.1667, 0.5016], ["C", 0.6667, 0.5, 0.5016], ["C", 0.8333, 0.8333, 0.5016], ["C", 0.6667, 1.0, 0.5016], ["C", 0.8333, 0.3333, 0.5016], ["C", 0.0, 0.6667, 0.5016], ["C", 0.0, 0.1667, 0.5016], ["Si", 0.1667, 0.5, 0.4625], ["Si", 0.3333, 0.8333, 0.4625], ["Si", 0.1667, 1.0, 0.4625], ["Si", 0.3333, 0.3333, 0.4625], ["Si", 0.5, 0.6667, 0.4625], ["Si", 0.5, 0.1667, 0.4625], ["Si", 0.6667, 0.5, 0.4625], ["Si", 0.8333, 0.8333, 0.4625], ["Si", 0.6667, 1.0, 0.4625], ["Si", 0.8333, 0.3333, 0.4625], ["Si", 0.0, 0.6667, 0.4625], ["Si", 0.0, 0.1667, 0.4625], ["C", 0.1667, 0.6667, 0.4494], ["C", 0.3333, 0.0, 0.4494], ["C", 0.1667, 0.1667, 0.4494], ["C", 0.3333, 0.5, 0.4494], ["C", 0.5, 0.8333, 0.4494], ["C", 0.5, 0.3333, 0.4494], ["C", 0.6667, 0.6667, 0.4494], ["C", 0.8333, 0.0, 0.4494], ["C", 0.6667, 0.1667, 0.4494], ["C", 0.8333, 0.5, 0.4494], ["C", 0.0, 0.8333, 0.4494], ["C", 0.0, 0.3333, 0.4494], ["Si", 0.1667, 0.6667, 0.4104], ["Si", 0.3333, 0.0, 0.4104], ["Si", 0.1667, 0.1667, 0.4104], ["Si", 0.3333, 0.5, 0.4104], ["Si", 0.5, 0.8333, 0.4104], ["Si", 0.5, 0.3333, 0.4104], ["Si", 0.6667, 0.6667, 0.4104], ["Si", 0.8333, 0.0, 0.4104], ["Si", 0.6667, 0.1667, 0.4104], ["Si", 0.8333, 0.5, 0.4104], ["Si", 0.0, 0.8333, 0.4104], ["Si", 0.0, 0.3333, 0.4104], ["C", 1.0, 0.5, 0.3975], ["C", 0.1667, 0.8333, 0.3975], ["C", 0.0, 0.0, 0.3975], ["C", 0.1667, 0.3333, 0.3975], ["C", 0.3333, 0.6667, 0.3975], ["C", 0.3333, 0.1667, 0.3975], ["C", 0.5, 0.5, 0.3975], ["C", 0.6667, 0.8333, 0.3975], ["C", 0.5, 1.0, 0.3975], ["C", 0.6667, 0.3333, 0.3975], ["C", 0.8333, 0.6667, 0.3975], ["C", 0.8333, 0.1667, 0.3975], ["Si", 1.0, 0.5, 0.3583], ["Si", 0.1667, 0.8333, 0.3583], ["Si", 0.0, 0.0, 0.3583], ["Si", 0.1667, 0.3333, 0.3583], ["Si", 0.3333, 0.6667, 0.3583], ["Si", 0.3333, 0.1667, 0.3583], ["Si", 0.5, 0.5, 0.3583], ["Si", 0.6667, 0.8333, 0.3583], ["Si", 0.5, 1.0, 0.3583], ["Si", 0.6667, 0.3333, 0.3583], ["Si", 0.8333, 0.6667, 0.3583], ["Si", 0.8333, 0.1667, 0.3583], ["C", 0.1667, 0.6667, 0.3453], ["C", 0.3333, 0.0, 0.3453], ["C", 0.1667, 0.1667, 0.3453], ["C", 0.3333, 0.5, 0.3453], ["C", 0.5, 0.8333, 0.3453], ["C", 0.5, 0.3333, 0.3453], ["C", 0.6667, 0.6667, 0.3453], ["C", 0.8333, 0.0, 0.3453], ["C", 0.6667, 0.1667, 0.3453], ["C", 0.8333, 0.5, 0.3453], ["C", 0.0, 0.8333, 0.3453], ["C", 0.0, 0.3333, 0.3453], ["H", 0.1667, 0.6667, 0.3232], ["H", 0.3333, 0.0, 0.3232], ["H", 0.1667, 0.1667, 0.3232], ["H", 0.3333, 0.5, 0.3232], ["H", 0.5, 0.8333, 0.3232], ["H", 0.5, 0.3333, 0.3232], ["H", 0.6667, 0.6667, 0.3232], ["H", 0.8333, 0.0, 0.3232], ["H", 0.6667, 0.1667, 0.3232], ["H", 0.8333, 0.5, 0.3232], ["H", 0.0, 0.8333, 0.3232], ["H", 0.0, 0.3333, 0.3232], ["Si", 0.0066, 0.5027, 0.9973], ["Si", 0.1605, 0.8367, 0.0004], ["Si", 0.9945, 0.9965, 0.0005], ["Si", 0.1727, 0.3341, 0.9986], ["Si", 0.3456, 0.6641, 0.9991], ["Si", 0.3305, 0.1649, 0.0109], ["Si", 0.4981, 0.4938, 0.9983], ["Si", 0.668, 0.8459, 0.9987], ["Si", 0.4922, 0.9945, 0.9997], ["Si", 0.6649, 0.3247, 0.998], ["Si", 0.8312, 0.6675, 0.998], ["Si", 0.8387, 0.1712, 0.9988], ["C", 0.1726, 0.6709, 0.0109], ["C", 0.3295, 0.9977, 0.0145], ["C", 0.1629, 0.164, 0.0137], ["C", 0.3357, 0.4962, 0.0132], ["C", 0.4999, 0.8347, 0.0135], ["C", 0.5018, 0.3307, 0.0133], ["C", 0.6645, 0.6685, 0.0106], ["C", 0.8352, 0.0045, 0.0134], ["C", 0.6652, 0.1621, 0.0121], ["C", 0.8326, 0.4983, 0.0103], ["C", 0.9943, 0.8305, 0.0136], ["C", 0.0054, 0.3371, 0.012], ["Si", 0.1677, 0.6669, 0.0509], ["Si", 0.3328, 0.9983, 0.0535], ["Si", 0.1645, 0.1662, 0.0531], ["Si", 0.3337, 0.4999, 0.0517], ["Si", 0.5005, 0.8337, 0.0519], ["Si", 0.5016, 0.3341, 0.0529], ["Si", 0.666, 0.6676, 0.0507], ["Si", 0.8329, 0.0004, 0.0518], ["Si", 0.6671, 0.1655, 0.0513], ["Si", 0.8335, 0.4994, 0.0506], ["Si", 0.9977, 0.8317, 0.0521], ["Si", 0.0013, 0.3347, 0.0511], ["C", 0.1667, 0.5, 0.065], ["C", 0.3333, 0.8333, 0.065], ["C", 0.1667, 1.0, 0.065], ["C", 0.3333, 0.3333, 0.065], ["C", 0.5, 0.6667, 0.065], ["C", 0.5, 0.1667, 0.065], ["C", 0.6667, 0.5, 0.065], ["C", 0.8333, 0.8333, 0.065], ["C", 0.6667, 1.0, 0.065], ["C", 0.8333, 0.3333, 0.065], ["C", 0.0, 0.6667, 0.065], ["C", 0.0, 0.1667, 0.065], ["Si", 0.1667, 0.5, 0.1041], ["Si", 0.3333, 0.8333, 0.1041], ["Si", 0.1667, 1.0, 0.1041], ["Si", 0.3333, 0.3333, 0.1041], ["Si", 0.5, 0.6667, 0.1041], ["Si", 0.5, 0.1667, 0.1041], ["Si", 0.6667, 0.5, 0.1041], ["Si", 0.8333, 0.8333, 0.1041], ["Si", 0.6667, 1.0, 0.1041], ["Si", 0.8333, 0.3333, 0.1041], ["Si", 0.0, 0.6667, 0.1041], ["Si", 0.0, 0.1667, 0.1041], ["C", 0.1667, 0.6667, 0.1172], ["C", 0.3333, 0.0, 0.1172], ["C", 0.1667, 0.1667, 0.1172], ["C", 0.3333, 0.5, 0.1172], ["C", 0.5, 0.8333, 0.1172], ["C", 0.5, 0.3333, 0.1172], ["C", 0.6667, 0.6667, 0.1172], ["C", 0.8333, 0.0, 0.1172], ["C", 0.6667, 0.1667, 0.1172], ["C", 0.8333, 0.5, 0.1172], ["C", 0.0, 0.8333, 0.1172], ["C", 0.0, 0.3333, 0.1172], ["Si", 0.1667, 0.6667, 0.1562], ["Si", 0.3333, 0.0, 0.1562], ["Si", 0.1667, 0.1667, 0.1562], ["Si", 0.3333, 0.5, 0.1562], ["Si", 0.5, 0.8333, 0.1562], ["Si", 0.5, 0.3333, 0.1562], ["Si", 0.6667, 0.6667, 0.1562], ["Si", 0.8333, 0.0, 0.1562], ["Si", 0.6667, 0.1667, 0.1562], ["Si", 0.8333, 0.5, 0.1562], ["Si", 0.0, 0.8333, 0.1562], ["Si", 0.0, 0.3333, 0.1562], ["C", 1.0, 0.5, 0.1691], ["C", 0.1667, 0.8333, 0.1691], ["C", 0.0, 0.0, 0.1691], ["C", 0.1667, 0.3333, 0.1691], ["C", 0.3333, 0.6667, 0.1691], ["C", 0.3333, 0.1667, 0.1691], ["C", 0.5, 0.5, 0.1691], ["C", 0.6667, 0.8333, 0.1691], ["C", 0.5, 1.0, 0.1691], ["C", 0.6667, 0.3333, 0.1691], ["C", 0.8333, 0.6667, 0.1691], ["C", 0.8333, 0.1667, 0.1691], ["Si", 1.0, 0.5, 0.2082], ["Si", 0.1667, 0.8333, 0.2082], ["Si", 0.0, 0.0, 0.2082], ["Si", 0.1667, 0.3333, 0.2082], ["Si", 0.3333, 0.6667, 0.2082], ["Si", 0.3333, 0.1667, 0.2082], ["Si", 0.5, 0.5, 0.2082], ["Si", 0.6667, 0.8333, 0.2082], ["Si", 0.5, 1.0, 0.2082], ["Si", 0.6667, 0.3333, 0.2082], ["Si", 0.8333, 0.6667, 0.2082], ["Si", 0.8333, 0.1667, 0.2082], ["C", 0.1667, 0.6667, 0.2213], ["C", 0.3333, 0.0, 0.2213], ["C", 0.1667, 0.1667, 0.2213], ["C", 0.3333, 0.5, 0.2213], ["C", 0.5, 0.8333, 0.2213], ["C", 0.5, 0.3333, 0.2213], ["C", 0.6667, 0.6667, 0.2213], ["C", 0.8333, 0.0, 0.2213], ["C", 0.6667, 0.1667, 0.2213], ["C", 0.8333, 0.5, 0.2213], ["C", 0.0, 0.8333, 0.2213], ["C", 0.0, 0.3333, 0.2213], ["H", 0.1667, 0.6667, 0.2434], ["H", 0.3333, 0.0, 0.2434], ["H", 0.1667, 0.1667, 0.2434], ["H", 0.3333, 0.5, 0.2434], ["H", 0.5, 0.8333, 0.2434], ["H", 0.5, 0.3333, 0.2434], ["H", 0.6667, 0.6667, 0.2434], ["H", 0.8333, 0.0, 0.2434], ["H", 0.6667, 0.1667, 0.2434], ["H", 0.8333, 0.5, 0.2434], ["H", 0.0, 0.8333, 0.2434], ["H", 0.0, 0.3333, 0.2434], ["O", 0.8038, 0.6792, 0.6004], ["O", 0.0905, 0.3016, 0.8589], ["O", 0.0202, 0.4906, 0.6027], ["Sr", 0.8294, 0.1431, 0.8543], ["Sr", 0.2362, 0.7299, 0.9441], ["O", 0.3833, 0.0406, 0.6672], ["O", 0.1392, 0.1695, 0.6642], ["O", 0.0521, 0.7284, 0.9131], ["O", 0.3752, 0.6579, 0.9664], ["O", 0.6481, 0.2085, 0.839], ["O", 0.0316, 0.5312, 0.8239], ["O", 0.2876, 0.5931, 0.8527], ["O", 0.5015, 0.4637, 0.9656], ["Sr", 0.2068, 0.0185, 0.755], ["Sr", 0.4139, 0.406, 0.7629], ["O", 0.1913, 0.3169, 0.9661], ["O", 0.4535, 0.4845, 0.6633], ["O", 0.9419, 0.8047, 0.6602], ["Sr", 0.8095, 0.7384, 0.8661], ["Sr", 0.1066, 0.7867, 0.6946], ["O", 0.5875, 0.926, 0.6544], ["Sr", 0.6192, 0.1548, 0.6334], ["Sr", 0.7927, 0.8807, 0.6295], ["O", 0.8241, 0.1555, 0.604], ["O", 0.2528, 0.5616, 0.7467], ["Sr", 0.8837, 0.9704, 0.7971], ["O", 0.3262, 0.4475, 0.8088], ["O", 0.6458, 0.14, 0.6987], ["Sr", 0.5889, 0.1115, 0.7494], ["Sr", 0.8085, 0.6181, 0.7512], ["Sr", 0.8038, 0.3726, 0.8018], ["Hf", 0.6643, 0.8405, 0.7426], ["Hf", 0.5984, 0.2728, 0.8755], ["Sr", 0.0316, 0.3142, 0.7519], ["O", 0.5052, 0.8663, 0.7668], ["O", 0.0981, 0.942, 0.7997], ["O", 0.7384, 0.8903, 0.8381], ["O", 0.8079, 0.0482, 0.75], ["O", 0.8324, 0.8282, 0.9124], ["O", 0.0897, 0.7408, 0.7452], ["Sr", 0.2352, 0.9827, 0.8833], ["Sr", 0.3133, 0.5461, 0.6968], ["O", 0.6714, 0.8775, 0.966], ["O", 0.4873, 0.9843, 0.5998], ["Sr", 0.3748, 0.2579, 0.6911], ["O", 0.4847, 0.1309, 0.906], ["O", 0.1887, 0.2114, 0.7328], ["Sr", 0.3901, 0.0732, 0.8164], ["Sr", 0.47, 0.4265, 0.618], ["Hf", 0.9966, 0.8577, 0.9371], ["Sr", 0.688, 0.6276, 0.6863], ["O", 0.6236, 0.4726, 0.8795], ["O", 0.5257, 0.7902, 0.71], ["O", 0.3914, 0.1971, 0.8573], ["Sr", 0.1776, 0.005, 0.6346], ["O", 0.283, 0.7334, 0.6737], ["Sr", 0.9199, 0.6013, 0.6311], ["O", 0.2606, 0.7918, 0.7953], ["O", 0.3559, 0.9274, 0.7252], ["Sr", 0.3747, 0.4103, 0.8606], ["O", 0.8375, 0.681, 0.9635], ["O", 0.9868, 0.3231, 0.6971], ["O", 0.2269, 0.3761, 0.5992], ["O", 0.6459, 0.3022, 0.9645], ["O", 0.0597, 0.7819, 0.8516], ["O", 0.4524, 0.9845, 0.9669], ["Sr", 0.6057, 0.6772, 0.9404], ["O", 0.8185, 0.3688, 0.7438], ["O", 0.3461, 0.1781, 0.6011], ["O", 0.8211, 0.8169, 0.7222], ["Hf", 0.1431, 0.4218, 0.8254], ["O", 0.6585, 0.7209, 0.7742], ["Sr", 0.646, 0.0838, 0.9378], ["Hf", 0.2874, 0.7576, 0.7546], ["O", 0.0053, 0.0194, 0.602], ["O", 0.1498, 0.0511, 0.9205], ["Hf", 0.8134, 0.3364, 0.7029], ["Sr", 0.0624, 0.5713, 0.8736], ["Sr", 0.3853, 0.2009, 0.948], ["O", 0.5903, 0.7661, 0.5986], ["O", 0.1618, 0.812, 0.6023], ["Sr", 0.9731, 0.0762, 0.7016], ["O", 0.8502, 0.1861, 0.9655], ["O", 0.9671, 0.2578, 0.8035], ["O", 0.0212, 0.5165, 0.9638], ["O", 0.8577, 0.6208, 0.7998], ["Hf", 0.0593, 0.7416, 0.8115], ["Sr", 0.3768, 0.7673, 0.6249], ["Sr", 0.0469, 0.2807, 0.6326], ["O", 0.9911, 0.9955, 0.967], ["Hf", 0.4686, 0.926, 0.6865], ["O", 0.4453, 0.1916, 0.7747], ["Sr", 0.4904, 0.7319, 0.8113], ["Sr", 0.8286, 0.4781, 0.9351], ["O", 0.664, 0.3558, 0.6026], ["Sr", 0.0218, 0.1838, 0.9351], ["O", 0.5623, 0.4653, 0.723], ["O", 0.1521, 0.8607, 0.9671], ["O", 0.805, 0.4688, 0.6758], ["O", 0.7959, 0.3106, 0.8928]]}, "definitions": "The barrier for holes is the channel's valence edge less the insulator's, and that for electrons is the insulator's conduction edge less the channel's. By our own rule, the glass's valence edge passes over one filled level for every 20 anions, which in oxides usually puts it 0.2 to 0.7 eV under the highest, and with nitrogen can put it further. Its conduction edge passes over up to as many empty levels that are spread over fewer than ten atoms.", "run_times": ["r²SCAN and HSE06 on the channel's crystal (8 atoms): 8 s on 16 vCPUs (Intel Xeon).", "melt, quench and vibrations of the glass with PET-MAD, 6 runs (99 atoms): 2,639 to 2,759 s each on 4 vCPUs (AMD EPYC).", "r²SCAN relaxation of the glass in the DFT code, 6 runs (99 atoms): 403 to 711 s each on 16 vCPUs (AMD EPYC).", "levels of the glass in the DFT code, once with HSE06 and twice with dielectric-dependent PBE0, 6 runs (99 atoms): 349 to 619 s each on 16 vCPUs (AMD EPYC).", "melt and quench of the insulator on the channel with PET-MAD, 10 runs (268 atoms): 705 to 1,721 s each on 16 vCPUs (AMD EPYC, Intel Xeon).", "r²SCAN relaxation of the stack in the DFT code, 10 runs (364 atoms): 323 to 505 s each on 16 vCPUs (AMD EPYC, Intel Xeon)."]}